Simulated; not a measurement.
{"formula": "SrCo2F6", "space_group": "P-31m", "property": "shifts of the vibrations at Γ with pressure", "method": {"name": "harmonic modes at Γ, from force constants by displacements in r²SCAN+U, in cells with 2% less and more volume, with the shape and atoms relaxed, in the same magnetic order", "program": "The DFT code, with our own scripts for the modes and their slopes", "known_error": "We haven't tested a magnet's slopes against measurement, but in 14 insulators without moments, half of 62 measured slopes, all under 10 cm⁻¹ per GPa, were met within 0.4."}, "notes": ["A Grüneisen parameter is −d ln ν/d ln V, and a slope is that times the frequency over the bulk modulus, both at zero pressure and 0 K.", "In our tests, two codes' Grüneisen parameters differed by up to 0.15 for lines above 170 cm⁻¹, and mostly by up to 0.4 for those from 90 to 150, and none under 90 was compared. For a line near 90 cm⁻¹ that pressure softens fast, they were −5.9 and −4.4.", "Polar modes are taken at their transverse frequencies.", "The remaining notes are on the crystal's structure and ground state.", "In our tests on five chlorides and bromides, the gap in r²SCAN with a U was up to 1.5 eV too narrow. We have tested no fluoride, whose gap may be several eV too narrow.", "r²SCAN+U can choose the wrong magnetic order, or give one to a crystal that really has none."], "caution": "The crystal's structure or ground state is in some doubt; see the notes after the results.", "structure": {"cell": {"a": 5.37, "c": 5.166}, "sites": [["Sr", "1a", 0, 0, 0], ["Co", "2d", "1/3", "2/3", 0.5], ["F", "6k", 0.358, 0, 0.2881]], "relaxed_in": "r²SCAN+U (U = 2.3 eV on Co)", "starting_structure": "a calculated one from the Alexandria database"}, "values": {"highest_mode_slope_cm-1_per_GPa": 8.0, "highest_mode_gruneisen_parameter": 1.3, "least_gruneisen_parameter_of_modes_from_50_cm-1": -5.0, "modes": [{"frequency_cm-1": 91, "symmetry": "A2u", "allowed_in": "infrared", "gruneisen_parameter": -5.0, "slope_cm-1_per_GPa": -6.2, "kinetic_energy_and_motion": "F 68%, Sr 32%"}, {"frequency_cm-1": 123, "symmetry": "Eg", "allowed_in": "Raman", "gruneisen_parameter": -1.2, "slope_cm-1_per_GPa": -2.0, "kinetic_energy_and_motion": "F 96%"}, {"frequency_cm-1": 124, "symmetry": "A2g", "allowed_in": "neither Raman nor infrared", "gruneisen_parameter": -1.0, "slope_cm-1_per_GPa": -1.7, "kinetic_energy_and_motion": "Co 85%, F 15%"}, {"frequency_cm-1": 138, "symmetry": "Eu", "allowed_in": "infrared", "gruneisen_parameter": 1.1, "slope_cm-1_per_GPa": 2.1, "kinetic_energy_and_motion": "Sr 58%, F 36%"}, {"frequency_cm-1": 187, "symmetry": "Eu", "allowed_in": "infrared", "gruneisen_parameter": -0.37, "slope_cm-1_per_GPa": -0.9, "kinetic_energy_and_motion": "F 67%, Co 21%"}, {"frequency_cm-1": 219, "symmetry": "A1g", "allowed_in": "Raman", "gruneisen_parameter": -0.05, "slope_cm-1_per_GPa": -0.1, "kinetic_energy_and_motion": "F 100%"}, {"frequency_cm-1": 229, "symmetry": "A2u", "allowed_in": "infrared", "gruneisen_parameter": 1.67, "slope_cm-1_per_GPa": 5.2, "kinetic_energy_and_motion": "Sr 40%, Co 32%, F 29%"}, {"frequency_cm-1": 246, "symmetry": "Eg", "allowed_in": "Raman", "gruneisen_parameter": 0.48, "slope_cm-1_per_GPa": 1.6, "kinetic_energy_and_motion": "Co 69%, F 31%"}, {"frequency_cm-1": 271, "symmetry": "Eg", "allowed_in": "Raman", "gruneisen_parameter": 1.59, "slope_cm-1_per_GPa": 5.8, "kinetic_energy_and_motion": "F 89%; stretches Co–F"}, {"frequency_cm-1": 313, "symmetry": "Eu", "allowed_in": "infrared", "gruneisen_parameter": 1.9, "slope_cm-1_per_GPa": 8.0, "kinetic_energy_and_motion": "F 94%; stretches Co–F"}, {"frequency_cm-1": 339, "symmetry": "A2g", "allowed_in": "neither Raman nor infrared", "gruneisen_parameter": 1.6, "slope_cm-1_per_GPa": 7.4, "kinetic_energy_and_motion": "F 85%, Co 15%; stretches Co–F"}, {"frequency_cm-1": 356, "symmetry": "A2u", "allowed_in": "infrared", "gruneisen_parameter": 1.67, "slope_cm-1_per_GPa": 8.0, "kinetic_energy_and_motion": "F 68%, Co 31%; stretches Co–F"}, {"frequency_cm-1": 357, "symmetry": "Eu", "allowed_in": "infrared", "gruneisen_parameter": 1.66, "slope_cm-1_per_GPa": 8.0, "kinetic_energy_and_motion": "F 67%, Co 32%; stretches Co–F"}, {"frequency_cm-1": 407, "symmetry": "Eg", "allowed_in": "Raman", "gruneisen_parameter": 1.67, "slope_cm-1_per_GPa": 9.2, "kinetic_energy_and_motion": "F 84%, Co 16%; stretches Co–F"}, {"frequency_cm-1": 408, "symmetry": "A1u", "allowed_in": "neither Raman nor infrared", "gruneisen_parameter": 0.9, "slope_cm-1_per_GPa": 5.0, "kinetic_energy_and_motion": "F 100%; stretches Co–F"}, {"frequency_cm-1": 455, "symmetry": "A1g", "allowed_in": "Raman", "gruneisen_parameter": 1.3, "slope_cm-1_per_GPa": 8.0, "kinetic_energy_and_motion": "F 100%; stretches Co–F"}], "bulk_modulus_GPa": 74, "percent_change_of_axes_for_1_percent_of_volume": {"a": 0.22, "c": 0.56}}, "ground_state": {"method": "r²SCAN+U", "program": "dft", "energy_above_hull_meV_per_atom": 27, "magnetic_order": "ferromagnetic", "kind_of_order_is_decided_in_this_method": false}, "notes_on_the_results": {"notes": ["A separate calculation of its harmonic spectrum, by frozen waves, found no imaginary mode at its own wavevectors.", "The remaining notes are on the crystal's structure and ground state.", "The magnetic order is undecided, since the lowest states are too close to rank with confidence."]}, "run_times": {"this_property": ["r²SCAN+U relaxation in a fixed cell, 5 runs (9 atoms, 7×7×7 k-mesh, spin-polarised): from 8 s (1 step) to 15 s (4 steps) on 16 vCPUs (AMD EPYC), summing to 58 s.", "r²SCAN+U finite-difference Γ-point phonons with their ground state, 3 runs (9 atoms, 81 k-points, spin-polarised): 59 s to 2.6 min each on 16 vCPUs (Intel Xeon), summing to 5.1 min.", "Together these used 97 vCPU-minutes."]}}